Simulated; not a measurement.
{"formula": "ZnSe2", "space_group": "Pa-3", "property": "surface energy and band edges", "of": {"face": "(1 0 0)", "termination": "Se, with Zn at 0.68 Å beneath it as cut"}, "method": {"name": "r²SCAN on a slab, with HSE06 for the band edges that are marked so", "program": "dft", "known_error": "In our tests on ten faces, ionisation energies were on average 0.4 eV off in HSE06 and 0.8 in r²SCAN, and up to 1.1 and 1.7 too low (MgO), and seven faces' affinities 0.3 and 0.4 eV off on average, and up to 0.9 and 1.2; the surface energy is untested."}, "notes": ["The cut breaks 10.1 Zn–Se (2.65 Å) bonds per nm², for the two new faces together.", "The slab is bare and stoichiometric. A learned potential (PET-OMat) chose its cut and starting positions, from which r²SCAN relaxed it, with its middle held. A reconstruction may have been missed.", "The remaining notes are on the crystal's structure and ground state.", "The gap in r²SCAN is typically 20 to 30% too narrow, by our tests."], "structure": {"cell": {"a": 6.307}, "sites": [["Zn", "4a", 0, 0, 0], ["Se", "8c", 0.3917, 0.3917, 0.3917]], "relaxed_in": "r²SCAN", "starting_structure": "a calculated one from the Materials Project", "slab": {"atoms": 36, "thickness_A": 18.9, "surface_cell": {"a": 6.31, "b": 6.31, "gamma": 90.0}}}, "values": {"surface_energy_J_per_m2": 0.23, "ionisation_energy_eV": 5.05, "electron_affinity_eV": 3.91, "ionisation_energy_hse06_eV": 5.38, "electron_affinity_hse06_eV": 3.72, "gap_at_face_eV": 1.14, "tensile_surface_stress_averaged_over_directions_N_per_m": 1.4, "outer_atoms_move_out_from_slab_middle_A": {"Se": 0.11}}, "ground_state": {"method": "r²SCAN", "program": "dft", "energy_above_hull_meV_per_atom": 135, "magnetic_order": "none"}, "run_times": {"this_property": ["The learned potential PET-OMat, first guess at the structure, which DFT may not use (12 atoms): 8 s on 4 vCPUs (AMD EPYC).", "The learned potential PET-OMat, screening and relaxations of candidate slabs, 3 runs (at most 128 atoms): from 44 s (1 face) to 5.9 min (9 faces) on 16 vCPUs (Intel Xeon), summing to 8.2 min.", "r²SCAN relaxation in a fixed cell, 8 runs (cell with vacuum): from 14 s (24 atoms, 9 k-points, 4 steps) to 2.1 min (48 atoms, 6 k-points, 6 steps) on 16 vCPUs (Intel Xeon), summing to 8.4 min.", "r²SCAN single point, 9 runs: from 4 s (12 atoms, 4×4×4 k-mesh) to 75 s (24 atoms, 16 k-points, cell with vacuum) on 4 vCPUs, summing to 5.5 min.", "r²SCAN single point, 7 runs (cell with vacuum): from 39 s (48 atoms, 8 k-points) to 80 s (72 atoms, 8 k-points) on 16 vCPUs, summing to 7.3 min.", "r²SCAN single point with band energies, 4 runs (cell with vacuum): from 99 s (36 atoms, 16 k-points, bands at 16 k-points) to 3.2 min (72 atoms, 8 k-points, bands at 14 k-points) on 16 vCPUs (Intel Xeon), summing to 10 min.", "r²SCAN single point with band energies, 2 runs (12 atoms, bands at 1 k-point): 8 s (32 k-points) and 9 s (54 k-points) on 4 vCPUs (Intel Xeon).", "HSE06 single point with band energies (12 atoms, 54 k-points, bands at 1 k-point): 32 s on 16 vCPUs (Intel Xeon).", "HSE06 single point, 4 runs (cell with vacuum): from 46 s (36 atoms, 4 k-points) to 2.9 min (48 atoms, 2 k-points) on 16 vCPUs, summing to 6.1 min.", "Together these used 11 vCPU-hours.", "These runs were for 4 cuts of its faces together."]}}